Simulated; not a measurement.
{"material": "amorphous Si₆₄C₁₇N₁₁O₈ at 2.235 g/cm³", "family": "covalent amorphous films", "design": {"base": "Si", "second": "C", "second_percent": 17, "third": "N", "third_percent": 11, "fourth": "O", "fourth_percent": 8, "packing": 88}, "nominal_atomic_percent": {"C": 17.0, "N": 11.0, "O": 8.0, "Si": 64.0}, "method": "One cell of this glass, which learned potentials quenched from the melt and DFT then relaxed. One cell's values scatter about the glass's. Springs hindered gas molecules from forming while it was hot, and O from bonding to C or H. The density is an input. So fast a quench leaves far more dangling bonds than a real film has, and the composition may really crystallise or unmix. VASP then calculated the cells in r²SCAN+rVV10 at one k-point, without spin. A cell counts as relaxed if no force is over 0.15 eV/Å. A learned potential proposes how the ions follow a strain or a field, and directions in which it slides are pinned. That can leave one cell's modulus a fifth too high. The moduli are Voigt's averages, an upper bound. Neighbours are counted within 0.4 Å of the sum of their covalent radii but not across four-membered rings, and their means are over the atoms other than hydrogen. The mean bond length averages each kind of bond's median, and leaves out bonds to hydrogen. The formation energy is from the elements' crystals and molecules, whose runs had their own cutoff and k-meshes, with no correction. The electrons' responses are plain r²SCAN's. The spectrum is of independent electrons on a finer mesh, with the empty bands raised by HSE06's shift. The index is at 633 nm, from ε∞ in a finite field, with that spectrum's dispersion. A defect's absorption can pull a cell's index below √ε∞.", "check_against_measurements": {"summary": "Against measurements on deposited films, at their measured densities, this method's mean error, and its root-mean-square error in a change, were: Young's modulus 15% high and 31% (9 cases, and 4 with no value); index 31% high and 76% (10 cases, and 7 with no value); dielectric constant κ 4% low and 23% (13 cases, and 1 with no value). Over amorphous materials of all sorts, they were 1% high and 2% for 50 bond lengths, and 1% high and 13% for 53 coordination numbers. The index did no better than predicting no change. No formation energy or thermal conductivity was compared.", "properties": {"Young's modulus": {"bar": "missed, with an error in a change of 31%, against a bar of 22% and 143% for predicting no change", "least_change_taken_as_resolved": "37%"}, "dielectric constant κ": {"bar": "missed, with an error in a change of 23%, against a bar of 15% and 40% for predicting no change", "least_change_taken_as_resolved": "27%"}, "mean bond length": {"bar": "missed, with an error in a change of 2.7% among films, against a bar of 2% and 22% for predicting no change", "least_change_taken_as_resolved": "4%"}, "mean coordination number": {"bar": "missed, with an error in a change of 13% (15% among films), against a bar of 10% and 69% for predicting no change", "least_change_taken_as_resolved": "17%"}}, "failed": {"refractive index": "an error in a change of 76%, against a bar of 3.5% and 18% for predicting no change"}}, "atoms_in_the_cell": {"C": 17, "N": 12, "O": 8, "Si": 65}, "density_g_per_cm3": 2.235, "youngs_modulus_gpa": 108.442, "mean_coordination": 3.549, "mean_bond_length_angstrom": 2.048, "formation_energy_ev_per_atom": -0.265, "pressure_gpa": -6.722, "bulk_modulus_gpa": 44.898, "shear_modulus_gpa": 49.406, "failures": [], "structure_from_the_learned_potential": {"cubic_cell_side_angstrom": 12.0, "positions_angstrom": {"C": [[9.975, 4.691, 8.915], [7.557, 5.577, 4.878], [0.68, 5.988, 1.014], [7.798, 4.987, 1.865], [4.616, 3.448, 11.505], [7.469, 5.455, 10.967], [8.498, 0.035, 1.045], [4.867, 0.647, 10.183], [10.224, 9.42, 7.316], [1.301, 4.805, 3.362], [11.787, 2.201, 8.083], [9.776, 2.517, 2.046], [10.24, 1.884, 10.952], [0.804, 2.992, 0.505], [9.884, 7.142, 0.171], [7.127, 5.623, 8.044], [8.714, 9.814, 11.136]], "N": [[10.387, 5.125, 3.314], [10.238, 4.54, 0.128], [7.518, 2.655, 0.067], [8.289, 0.84, 3.996], [2.315, 2.461, 9.837], [6.69, 2.957, 9.334], [10.371, 11.327, 9.422], [7.629, 8.092, 6.731], [7.799, 0.474, 10.054], [11.161, 11.347, 0.15], [11.62, 7.644, 2.697], [8.887, 7.513, 9.29]], "O": [[8.938, 7.341, 2.93], [9.858, 9.564, 1.771], [4.805, 4.023, 7.712], [0.662, 0.464, 10.179], [11.124, 8.804, 9.991], [2.095, 0.479, 7.93], [7.915, 10.093, 8.56], [0.795, 10.217, 8.343]], "Si": [[1.02, 7.884, 1.523], [2.793, 5.709, 4.034], [6.028, 0.326, 6.722], [11.297, 5.914, 11.823], [8.698, 8.719, 7.933], [0.976, 3.095, 4.113], [4.137, 3.748, 1.415], [0.496, 5.704, 7.339], [3.286, 7.498, 2.367], [7.961, 3.12, 1.749], [3.5, 4.893, 10.891], [6.265, 7.09, 11.03], [1.69, 4.463, 1.453], [4.464, 6.529, 0.467], [7.982, 6.371, 6.525], [9.68, 8.278, 10.658], [2.01, 1.372, 0.823], [10.159, 5.249, 7.061], [1.417, 3.675, 10.762], [3.674, 1.844, 10.914], [3.108, 1.99, 2.94], [7.015, 2.082, 3.749], [3.928, 5.29, 8.382], [5.805, 6.203, 4.216], [6.528, 3.65, 10.972], [6.448, 3.902, 7.838], [7.84, 11.528, 5.132], [2.673, 6.099, 6.412], [5.715, 6.769, 8.739], [4.753, 10.468, 7.653], [7.444, 3.674, 5.527], [11.225, 9.91, 8.733], [0.054, 11.703, 5.483], [10.595, 3.361, 3.531], [6.84, 9.508, 11.515], [8.758, 5.519, 0.308], [8.715, 5.756, 3.334], [9.795, 3.124, 5.735], [4.428, 7.578, 5.624], [5.192, 10.894, 9.963], [10.09, 7.962, 1.926], [10.673, 3.015, 9.415], [1.268, 1.402, 8.972], [9.388, 0.758, 2.618], [8.433, 1.289, 11.489], [4.956, 8.594, 3.614], [10.835, 2.933, 0.47], [8.671, 11.004, 9.701], [6.088, 10.739, 3.541], [6.874, 11.056, 1.338], [0.568, 11.368, 1.235], [9.965, 10.777, 6.158], [5.857, 5.312, 2.05], [11.863, 5.907, 2.776], [11.136, 0.24, 10.667], [1.854, 10.969, 7.29], [8.422, 5.795, 9.353], [6.363, 1.214, 9.225], [9.61, 10.629, 0.549], [5.022, 0.865, 4.292], [5.898, 8.424, 7.157], [0.228, 3.416, 6.615], [11.823, 5.258, 9.611], [10.699, 1.183, 6.804], [11.585, 0.013, 3.243]]}}, "structure_relaxed_by_dft": {"cubic_cell_side_angstrom": 12.0, "positions_angstrom": {"C": [[9.978, 4.685, 8.934], [7.553, 5.574, 4.881], [0.685, 5.994, 1.01], [7.784, 4.997, 1.871], [4.613, 3.469, 11.477], [7.452, 5.461, 10.972], [8.512, 0.052, 1.066], [4.887, 0.667, 10.19], [10.253, 9.367, 7.321], [1.31, 4.753, 3.306], [11.758, 2.204, 8.117], [9.781, 2.53, 2.051], [10.235, 1.88, 10.957], [0.803, 3.004, 0.487], [9.87, 7.153, 0.186], [7.12, 5.616, 8.04], [8.717, 9.829, 11.145]], "N": [[10.378, 5.136, 3.322], [10.234, 4.55, 0.127], [7.516, 2.672, 0.067], [8.309, 0.856, 4.027], [2.298, 2.494, 9.826], [6.705, 2.963, 9.318], [10.384, 11.327, 9.411], [7.624, 8.096, 6.754], [7.811, 0.472, 10.065], [11.166, 11.337, 0.135], [11.624, 7.643, 2.681], [8.882, 7.51, 9.308]], "O": [[8.934, 7.356, 2.944], [9.853, 9.577, 1.783], [4.791, 3.994, 7.704], [0.682, 0.47, 10.195], [11.128, 8.806, 10.014], [2.078, 0.501, 7.916], [7.939, 10.084, 8.564], [0.803, 10.236, 8.361]], "Si": [[1.043, 7.842, 1.537], [2.825, 5.628, 3.974], [6.067, 0.322, 6.789], [11.28, 5.929, 11.836], [8.713, 8.712, 7.951], [0.959, 3.043, 4.071], [4.124, 3.722, 1.418], [0.48, 5.685, 7.355], [3.32, 7.493, 2.366], [7.961, 3.127, 1.747], [3.493, 4.927, 10.876], [6.277, 7.114, 11.03], [1.699, 4.463, 1.416], [4.478, 6.534, 0.459], [7.965, 6.374, 6.527], [9.675, 8.285, 10.673], [1.977, 1.385, 0.808], [10.169, 5.238, 7.051], [1.406, 3.696, 10.758], [3.685, 1.852, 10.891], [3.138, 1.95, 2.883], [7.014, 2.073, 3.743], [3.926, 5.26, 8.383], [5.814, 6.232, 4.208], [6.526, 3.663, 10.962], [6.442, 3.898, 7.828], [7.865, 11.528, 5.16], [2.653, 6.086, 6.384], [5.706, 6.764, 8.746], [4.778, 10.478, 7.66], [7.419, 3.684, 5.521], [11.233, 9.892, 8.74], [0.026, 11.705, 5.487], [10.579, 3.377, 3.546], [6.846, 9.528, 11.494], [8.748, 5.526, 0.311], [8.706, 5.766, 3.334], [9.767, 3.097, 5.723], [4.428, 7.54, 5.644], [5.217, 10.909, 9.935], [10.081, 7.975, 1.931], [10.576, 2.968, 9.406], [1.258, 1.415, 8.976], [9.399, 0.765, 2.628], [8.434, 1.292, 11.51], [4.994, 8.564, 3.656], [10.829, 2.939, 0.471], [8.685, 11.007, 9.705], [6.184, 10.663, 3.562], [6.836, 11.1, 1.358], [0.565, 11.436, 1.226], [9.991, 10.722, 6.162], [5.833, 5.305, 2.046], [11.852, 5.899, 2.767], [11.146, 0.238, 10.657], [1.828, 10.992, 7.283], [8.413, 5.799, 9.363], [6.381, 1.216, 9.23], [9.61, 10.645, 0.561], [5.032, 0.783, 4.183], [5.895, 8.424, 7.175], [0.176, 3.389, 6.632], [11.796, 5.276, 9.608], [10.624, 1.154, 6.844], [11.674, 0.193, 3.22]]}}, "run_times": ["melt and quenches on learned NEPs in LAMMPS, and an anneal on PET-MAD-S 1.6, 6 runs (98 to 102 atoms): 3,276 to 4,859 s each on 4 vCPUs (AMD EPYC).", "r²SCAN+rVV10 relaxation in VASP, 6 runs (98 to 102 atoms): 508 to 2,044 s each on 16 vCPUs (AMD EPYC, Intel Xeon).", "r²SCAN response to a field in VASP, 3 runs (98 to 102 atoms): 1,955 to 2,944 s each on 16 vCPUs (AMD EPYC).", "r²SCAN response to a field in VASP (again, by damped steps, as the Born charges had missed their sum rule), 2 runs (98 atoms): 3,477 to 3,913 s each on 16 vCPUs (AMD EPYC, Intel Xeon).", "r²SCAN+rVV10 force constants in VASP, 3 runs (98 to 102 atoms): 808 to 953 s each on 16 vCPUs (AMD EPYC).", "r²SCAN+rVV10 elastic constants in VASP, 6 runs (98 to 102 atoms): 872 to 1,502 s each on 16 vCPUs (AMD EPYC, Intel Xeon).", "HSE06 levels in VASP, 4 runs (98 to 102 atoms): 105 to 162 s each on 16 vCPUs (AMD EPYC, Intel Xeon).", "r²SCAN optical spectrum in VASP, 4 runs (98 to 102 atoms): 547 to 1,128 s each on 16 vCPUs (AMD EPYC).", "r²SCAN response to a field in VASP, with no result: 60 s on 16 vCPUs (Intel Xeon)."]}